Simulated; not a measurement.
{"step": "N2* → 2 N*", "covered_by": "NH*, 8 in the cell, or 7.1 a nm²", "face": "Mo(110)", "about": "Part of a network of reactions for the thermal atomic layer deposition of Mo on itself. The slab was cut from the crystal at rev-vdW-DF2's lattice (a = 3.149 Å), and is 6.7 Å thick, with its lowest 50% of atoms held. In rev-vdW-DF2's tests of this slab with Cl, CO and an adatom, a finer k-mesh than the energies' moved an energy of adsorption by up to 0.03 eV (1.5%), a wider cell (where the site was the same) by 0.02 eV (0.8%), and more held layers by 0.02 eV (0.9%), where the percentages are of those energies' mean size. ", "method": "Plane-wave PAW DFT in our DFT code. rev-vdW-DF2 made the structures and vibrations, from starts that learned potentials proposed, and r²SCAN+rVV10, optB88-vdW and RPBE are single points on those structures. optB88-vdW is close kin to rev-vdW-DF2, so their agreement shows little. RPBE has no dispersion, so it binds large fragments too weakly, to the slab and to each other. A star marks what is adsorbed. Energies are electronic, with no zero-point energy unless they say so. PET-MAD ran with D3 dispersion. The slab is Mo64, with its lowest 32 atoms held, in a cell of 1.12 nm² by 22.5 Å, with a dipole correction. Its k-mesh is 2×2 shifted for structures and 3×3 for energies, which are extrapolated from a Gaussian smearing of 0.2 eV. Each energy had a search for lower electronic states. rev-vdW-DF2's also tested for a magnet, and the other methods have spin only where it found one. In a bond or a structure the slab's atoms are marked (s) and the layer's (l), and z is from the slab's highest atom under the layer alone. Atoms count as bonded within 1.22 times the sum of their covalent radii plus 0.1 Å, and hollows of different stacking aren't told apart. Wavenumbers are with the slab held still, so by the reduced mass the stretch of a bond to one of its atoms is too low, by up to about half where that atom is much the lighter. The layer is held still too, so the stretch of a heavy atom's bond to one of its light atoms can be several times too low. The layer's copies are spectators, and whatever the equation names is added to them. Every structure has that same count, which stay whole on the slab but are arranged anew, and its energy is taken against the layer alone, as its own search arranged it, which needn't be the lowest way. What is added can squeeze the spectators into the rest of a small cell, which can cost more than on a wide face at this coverage. Only a metal atom that is added, bare or in a complex, may bond to spectators, and not if one of its ligands is their like. Any other bond to one counts as another species, and so as another step. Whether such a layer would form, or last at a process's temperature, isn't tested here. Each reactant and product is at its lowest found, in a cell of its own with the whole layer.", "the_layer_alone_in_rev-vdW-DF2": {"copies_by_their_bonds": {"N to 3 Mo": 6, "N to 4 Mo": 2}}, "search": "The learned potential PET-MAD began 18 scans and 40 guesses with the bonds half made, tried tops in 64 further arrangements of the spectators, and refined the lowest. DFT tried 3 of its lowest paths, and a lower one may exist. Moves between sites, of the spectators too, are taken to be faster than the step.", "known_errors": ["Against 15 barriers of small molecules on Ru, Rh, Ir and NiAl, derived from measurements (three are those of functionals that match molecular beams, one of them RPBE), the mean absolute error was 0.41 eV (46% of the mean size) in rev-vdW-DF2, 0.50 (55%) in r²SCAN+rVV10, 0.35 (39%) in optB88-vdW and 0.16 (18%) in RPBE. On average rev-vdW-DF2 put the 7 from the gas 0.56 eV (77%) too low, the 5 splittings on the surface 0.29 eV (31%) too low and the 3 recombinations 0.28 eV (22%) too high. In rev-vdW-DF2, 29 differences between them of over 0.2 eV (0.87 on average) were 58% off, and 86% had the right sign. So rev-vdW-DF2 missed our pass mark (0.2 eV and 25%, with differences under 50% off and 85% right in sign). RPBE met it. Trends between faces are barely tested. No measured case had a halogen, a precursor or a large ligand, or was on Mo or a silicide.", "That check is of clean faces. Among spectators only two values were checked, water's binding among O on Ru and CO's barrier to burning among O on Rh (with 0.44 of a layer, against the measured 0.5), and the mean absolute error was 0.18 eV (20% of the mean size) in rev-vdW-DF2, 0.33 (37%) in r²SCAN+rVV10, 0.18 (21%) in optB88-vdW and 0.27 (30%) in RPBE. These are too few for a pass.", "A lower arrangement may exist. A fragment that is no step's reactant has seldom had such a start.", "Of 161 random states and tops on covered faces, a search twice as long from another seed found one lower by over 0.1 eV for 29 (18%), by 1.12 eV at most, and only a higher one for 25. It found one for 1 of the 2 that had none.", "In 14 random cases with no spin in the narrower cells, VASP's r²SCAN+rVV10 gave the saddles' heights over their two ends within 0.008 eV of this program's on average (1.0% of their mean size), and 0.04 eV at worst."], "outcome": "The top is a saddle that was converged on DFT's forces, with a negative curvature along its mode. DFT relaxations from its two sides gave the structures before and after it. Those could stop at 0.05 eV/Å, so either may be a shelf and no true minimum.", "top_above_the_reactants_eV": {"covered": {"rev-vdW-DF2": 0.66, "r²SCAN+rVV10": 0.77, "optB88-vdW": 0.63, "RPBE": 0.71, "range": "0.14 eV, 20% of their mean size (0.14 eV without RPBE)"}, "clean": {"rev-vdW-DF2": 0.62, "r²SCAN+rVV10": 0.69, "optB88-vdW": 0.56, "RPBE": 0.59}}, "top_above_the_free_molecule_eV": {"covered": {"r²SCAN+rVV10": -0.44, "optB88-vdW": -0.32, "signs": "differ, but only by RPBE's"}, "clean": {"rev-vdW-DF2": -0.99, "r²SCAN+rVV10": -1.11, "optB88-vdW": -0.94, "RPBE": -0.19}}, "top_above_the_products_eV": {"covered": {"rev-vdW-DF2": 2.85, "r²SCAN+rVV10": 3.06, "optB88-vdW": 2.81, "RPBE": 2.64, "range": "0.42 eV, 15% of their mean size (0.25 eV without RPBE)"}, "clean": {"rev-vdW-DF2": 2.59, "r²SCAN+rVV10": 2.78, "optB88-vdW": 2.63, "RPBE": 2.6}}, "reaction_energy_eV": {"covered": {"rev-vdW-DF2": -2.19, "r²SCAN+rVV10": -2.29, "optB88-vdW": -2.18, "RPBE": -1.93, "range": "0.36 eV, 17% of their mean size (0.11 eV without RPBE)", "signs": "agree"}, "clean": {"rev-vdW-DF2": -1.97, "r²SCAN+rVV10": -2.1, "optB88-vdW": -2.07, "RPBE": -2.01}}, "rise_of_the_top_from_the_clean_face_eV": {"r²SCAN+rVV10": 0.67, "optB88-vdW": 0.62, "RPBE": 0.72, "signs": "agree"}, "rates": {"about": "By transition-state theory, at kT/h over the highest in free energy of the top and the two sides, with no tunnelling, diffusion or count of equivalent paths. Where two fragments meet, a constant is per site, and is to be multiplied by both coverages. The adsorbate's atoms vibrate harmonically on a rigid slab, with imaginary modes and those under 50 cm⁻¹ raised to that, which understates the entropy of what is loosely bound. They leave out the layer's own vibrations and the entropy of its arrangements.", "°C": [200, 300, 400], "forward": {"rev-vdW-DF2_zero_point_change_to_the_top_eV": -0.05, "rev-vdW-DF2_prefactor_over_the_top_at_300_°C_per_s": "6.7e+12", "log10_rate_constant_per_s": {"rev-vdW-DF2": [6.3, 7.5, 8.3], "r²SCAN+rVV10": [5.1, 6.5, 7.5], "optB88-vdW": [6.5, 7.7, 8.5], "RPBE": [5.7, 7.0, 7.9], "range": [1.4, 1.2, 1.0], "range_without_RPBE": [1.4, 1.2, 1.0]}}, "backward": {"rev-vdW-DF2_zero_point_change_to_the_top_eV": -0.05, "rev-vdW-DF2_prefactor_over_the_top_at_300_°C_per_s": "1.1e+13", "log10_rate_constant_per_s": {"rev-vdW-DF2": [-16.8, -11.5, -7.8], "r²SCAN+rVV10": [-19.0, -13.4, -9.4], "optB88-vdW": [-16.4, -11.2, -7.6], "RPBE": [-14.6, -9.7, -6.3], "range": [4.4, 3.7, 3.1], "range_without_RPBE": [2.6, 2.2, 1.8]}}, "from_the_gas": {"about": "Of an ideal gas that is trapped at every collision, and then either leaves or takes this step, on 15 sites a nm². It assumes a free way to where the path begins, which may be a ready hole in the layer, so the real chance may be orders of magnitude lower.", "collisions_per_site_and_s_at_10_Pa": [15000.0, 14000.0, 13000.0], "log10_chance_per_collision_if_the_way_in_is_free": {"rev-vdW-DF2": [0.0, -0.1, -0.2], "r²SCAN+rVV10": [0.0, -0.1, -0.2], "optB88-vdW": [-0.2, -0.6, -0.9], "RPBE": [-9.0, -8.0, -7.2], "range": [9.0, 7.9, 7.0], "range_without_RPBE": [0.2, 0.5, 0.7]}}}, "in_rev-vdW-DF2": {"apart": {"N2*": "N to 3 Mo (×2)", "N*": "N to 4 Mo"}, "along_the_path": {"before": {"eV_against_the_top_on_the_structures_mesh": -0.56, "parting_N1–N2_Å": 1.33, "bonded": "N to 3 Mo (×2)"}, "top": {"eV_against_the_top_on_the_structures_mesh": 0.0, "parting_N1–N2_Å": 1.73, "bonded": "N to 3 Mo (×2)"}, "after": {"eV_against_the_top_on_the_structures_mesh": -2.14, "parting_N1–N2_Å": 2.81, "bonded": "N to 3 Mo (×2)"}}, "at_the_top": {"bonds_to_the_slab_Å": {"N1–Mo(s)": [1.98, 2.04, 2.25], "N2–Mo(s)": [1.99, 2.0, 2.2]}, "own_bonds_Å": {"N1–N2": 1.73}, "bader_charge_e": -1.81, "bader_charges_e": {"N1": -0.89, "N2": -0.92}, "work_function_eV": {"the_layer_alone": 3.26, "with_it": 3.4}, "wavenumbers_cm-1": "630i 231 337 416 459 510", "to_the_nearest_spectators_Å": ["N1–N(l) 3.07", "N1–N(l) 3.39", "N2–N(l) 3.42"], "structure_Å": "N1 0.00 0.00 1.16; N2 -0.21 1.71 1.08; Mo(s) -1.54 0.95 -0.18; Mo(s) -0.52 -1.53 0.02; Mo(s) 1.40 0.79 -0.10; Mo(s) 0.18 3.29 -0.08; N(l) 3.06 -0.19 0.94; N(l) -0.85 -3.28 1.12; N(l) 1.26 4.80 0.93"}}, "doubts": ["The barrier to getting through the layer from the gas has no estimate here, and may be what limits this step."], "run_times": ["a search for a fragment's layers with the learned potential PET-MAD (100 atoms): 1,037 s on 16 vCPUs (AMD EPYC).", "anneals by molecular dynamics, and relaxations with a learned potential, and not DFT (80 atoms): 88 s on one shared H100.", "relaxations with a learned potential, and not DFT (80 atoms): 1 s on one shared H100.", "rev-vdW-DF2 relaxation of a slab in our DFT code, 5 runs (80 atoms): 45 to 79 s each on 16 vCPUs (AMD EPYC).", "rev-vdW-DF2 single point on a slab in our DFT code, with a search for lower electronic states, 3 runs (80 to 82 atoms): 21 to 276 s each on 16 vCPUs (AMD EPYC).", "a search for a fragment's poses with the learned potential PET-MAD (66 atoms): 85 s on 16 vCPUs (AMD EPYC).", "a search for a step's saddles with the learned potential PET-MAD, 2 runs (66 to 82 atoms): 155 to 392 s each on 16 vCPUs (AMD EPYC).", "a search for a fragment's poses among spectators with the learned potential PET-MAD (82 atoms): 133 s on 16 vCPUs (AMD EPYC).", "rev-vdW-DF2 search for a saddle and its ends in our DFT code, with the learned potential PET-MAD choosing the steps (82 atoms): 711 s on 16 vCPUs (AMD EPYC).", "r²SCAN+rVV10 single point on a slab in our DFT code, with a search for lower electronic states, 2 runs (80 to 82 atoms): 131 to 154 s each on 16 vCPUs (AMD EPYC).", "optB88-vdW single point on a slab in our DFT code, with a search for lower electronic states, 2 runs (80 to 82 atoms): 39 to 65 s each on 16 vCPUs (AMD EPYC).", "RPBE single point on a slab in our DFT code, with a search for lower electronic states, 2 runs (80 to 82 atoms): 37 to 47 s each on 16 vCPUs (AMD EPYC).", "rev-vdW-DF2 force constants of an adsorbate by finite differences in our DFT code (82 atoms): 139 s on 16 vCPUs (AMD EPYC)."]}